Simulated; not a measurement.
{"formula": "PtSb2", "space_group": "Pa-3", "property": "the band gap in LAK, TASK, mTASK or HLE17, semilocal stand-ins for a hybrid", "method": {"name": "a meta-GGA made for gaps, starting from the crystal as relaxed in r²SCAN", "program": "VASP 6.6.1", "settings": {"functional": "LAK"}, "run_in": "LAK", "in_general": "Each meta-GGA is self-consistent on the ground state's structure and magnetic order, without spin–orbit coupling. In our tests against measured gaps, mean errors for s–p semiconductors and wide-gap insulators were: TASK +0.1 and −0.5 eV, mTASK +0.4 and +0.5, LAK −0.2 and −2.4, HLE17 −0.3 and −1.7, and r²SCAN −0.6 and −2.5. All were low for oxides with empty d shells, and TASK averaged −0.7 in oxides and fluorides. VASP gives the levels, and our own scripts find the band edges. Any check in GPAW calls Libxc through a wrapper of our own for LAK and HLE17, and makes some of its PAW files afresh."}, "values": {"band_gap_in_LAK_in_eV": 0.06, "excess_of_the_least_direct_gap_over_the_band_gap_in_LAK_in_eV": 0.23}, "structure": {"cell": {"a": 6.504}, "sites": [["Pt", "4a", 0, 0, 0], ["Sb", "8c", 0.3754, 0.3754, 0.3754]], "relaxed_in": "r²SCAN", "starting_structure": "a measured one from the Crystallography Open Database"}, "notes_on_the_results": {"notes": ["Band gap in LAK, by VASP, on the structure that r²SCAN gave: 0.06 eV, indirect, from a point near k = (0.22, 0, 0) to R. The least direct gap is 0.29 eV, at a point near k = (0.19, 0, 0). Here k is in the reciprocal axes of the conventional cell.", "Band gap in r²SCAN itself, by our DFT code in the ground state: none, or under 0.05 eV, as the valence and conduction bands touch or nearly do. The valence bands' top is at a point near k = (0.23, 0, 0), and the conduction bands' bottom at R."]}, "run_times": {"this_calculation": ["VASP, LAK ground state and band-edge search (12 atoms, 5×5×5 k-mesh): 3.6 min on 16 vCPUs (AMD EPYC)."]}}